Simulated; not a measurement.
{"film": "amorphous In–Ga–Zn oxide (In:Ga:Zn = 1:1:4)", "defect": "two H in an oxygen vacancy", "method": "Plane-wave PAW DFT in VASP 6.6.1, with the potentials In_d, Ga_d_GW, Zn, O and H, at 450 eV, in a periodic amorphous cell of about 72 metal atoms, made self-consistent at the one k-point (¼, ¼, ¼). Each run begins with a rough one in PBEsol, which in a charged cell gives a BRMIX warning, as it starts from neutral atoms. Every run is a single point at a structure that r²SCAN relaxed in our DFT code, in a cell that a learned potential had quenched. A defect's structure is a minimum from a search about one site. It needn't be the lowest there, nor its charge the stable one. The cell has one defect for about 100 O, and a uniform background cancels any charge. Its O are matched to the perfect film's by the least movement, which also names any vacant site, and a distance from the defect is from the nearest of that site and its H. r²SCAN and LAK are meta-GGAs, and HSE06 is a screened hybrid. A quadrupole coupling, as NMR sees it, is C_Q = eQV_zz/h, where V_zz is the largest principal value in size of the electric field gradient at the nucleus, with the atoms at rest and no spin. η is that tensor's asymmetry, from 0 to 1, and near 1 the sign of C_Q means little. Q is 2.85783 for ²H, −25.58 for ¹⁷O, 772 for ¹¹⁵In, 107 for ⁷¹Ga and 122 for ⁶⁷Zn, in mb (Pyykkö, Mol. Phys. 116, 1328, 2018), the last good to 8%. The cores are frozen, so their polarisation is left out. The atoms described are any H, any hydroxyl's O, the nearest metal to any H on metal and, where electrons are trapped, the nearby metal or pair of metals whose spheres gain most s electrons in r²SCAN. Beside an H, those must also match the metals that hold the electrons in our DFT code. If that leaves no O or no metal, the most changed one is added, which is that within 4 Å whose 1s level the defect moves most, up or down. In, Ga and Zn count as bonded to O within 2.65, 2.35 and 2.5 Å, and to H within 2.45, 2.2 and 2.25, and H to O within 1.3.", "film's_making": "The film is modelled by 6 cubic, periodic and stoichiometric cells of 156 atoms, with no surface and no hydrogen of their own. A learned potential cooled each from a melt, at 10 K/ps from 1,900 to 700 K, at no pressure. 2 more of this film's cells were dropped for beginning to crystallise. r²SCAN relaxed the cells to zero pressure, though a cube keeps a shear stress of about 1 GPa, and aged them: it put a vacancy (neutral, and +2) or a proton at each O, or a hydride beside each metal atom, relaxed, undid that and relaxed again, and kept any form that was over 0.04 eV lower with no O–O or metal–metal bond. A wider search can still find lower ones. A sputtered or ALD film isn't made so, and its structure may differ.", "known_errors": "Against PySCF's r²SCAN with all electrons in 11 small molecules, the gradients at In, Ga and Zn were on average 10 to 12% too small with the usual potentials, and 2 to 4% with semicore ones, which free the next s and p shells. With either they were about 4% too small at O, and 3% too large at H. In four cells of amorphous InGaZnO₄, semicore potentials raised In's by 10%, Ga's by 9% and Zn's by 4%. No value here is corrected for that. In five defects' cells with the usual potentials, a cutoff of 600 eV or four k-points moved an element's in r²SCAN by under 1% on average. No larger cell was tried, and no second code has repeated a film.", "lab_check": "Against seven measured couplings of Zn, Ga and O in crystalline oxides and hydroxides, r²SCAN's median miss was 20%, which misses our bar of 15%, LAK's 20% and HSE06's 18%. r²SCAN's were 20 to 26% too small at three Ga, 43% at the one Zn, and up to 17% too large at three O. With semicore potentials, which we tried afterwards, its median miss was 18%. We found none at In or H, or in a film.", "series": "Quadrupole couplings: pairs of H in oxygen vacancies in amorphous In–Ga–Zn oxide (In:Ga:Zn = 1:1:4)", "cell": {"name": "cell 3, site 145", "atoms_with_no_defect": "In12 Ga12 Zn48 O84", "side_Å": 12.46, "film's_density_g/cm³": 5.7}, "charge": "+2", "hydrogen_is": "one H on metal and a hydroxyl", "metals_about_the_vacant_site_in_the_perfect_film": "GaZn2", "atoms_within_4_Å_of_the_defect_or_described_below,_by_their_numbers_in_this_cell,_xyz_in_Å": "the vacant site: 0.11 -0.04 0.19; H 155: 0.00 0.00 0.00; H 156: 1.13 -1.90 1.07; O 153: 1.92 -2.25 1.51; Ga 12: -1.67 -0.27 0.13; Zn 68: 0.81 0.78 -1.34; O 134: -0.59 -2.98 0.77; Zn 42: 0.87 -4.14 1.33; Zn 46: 2.06 -1.39 3.32; Zn 58: 3.61 -1.88 0.48; O 86: -2.39 1.36 -0.25; Zn 27: 0.92 1.31 2.58; O 116: -2.22 -1.35 -1.24; O 77: -2.29 -0.98 1.72; O 92: 0.44 -0.27 3.58; O 112: -0.94 1.93 2.31; O 141: 1.90 -0.47 -2.47; O 72: 0.19 -4.08 3.16; O 106: -0.29 1.10 -2.96; In 7: -1.48 -2.87 2.64; Zn 63: -1.56 -0.37 -2.78; O 73: 2.32 1.93 -1.15; Zn 49: -1.12 -3.03 -1.01; Ga 18: -1.63 2.73 0.79; O 79: 3.34 -2.95 -1.12; O 89: 2.27 2.14 1.68; Zn 48: -1.57 0.21 3.17; O 111: 4.16 -0.11 0.14; Zn 66: 1.97 -2.38 -2.48; O 138: 3.89 -0.57 3.11; Zn 45: 2.81 -4.71 -0.63; O 117: -0.40 3.71 -0.14; O 98: 0.33 -3.44 -2.26; O 150: 1.17 -5.53 0.08; O 144: 4.88 -2.85 1.72", "nuclei": [{"nucleus": "²H of atom 155", "is": "an H on metal", "neighbours_(and_how_many_O_each_metal_has)": "Ga at 1.69 Å (3 O), Zn at 1.75 Å (3 O); nearest O at 2.77 and 2.88 Å", "C_Q_MHz": {"r²SCAN": 0.06, "LAK": 0.062, "HSE06": 0.062}, "η": {"r²SCAN": 0.38, "LAK": 0.37, "HSE06": 0.38}}, {"nucleus": "²H of atom 156", "is": "a hydroxyl's H", "neighbours_(and_how_many_O_each_metal_has)": "nearest O at 0.974 and 2.06 Å; its O has Zn at 2.01 Å (4 O), Zn at 2.02 Å (4 O), Zn at 2.17 Å (4 O)", "C_Q_MHz": {"r²SCAN": 0.273, "LAK": 0.273, "HSE06": 0.275}, "η": {"r²SCAN": 0.02, "LAK": 0.02, "HSE06": 0.02}}, {"nucleus": "¹⁷O of atom 153", "is": "a hydroxyl's O", "neighbours_(and_how_many_O_each_metal_has)": "Zn at 2.01 Å (4 O), Zn at 2.02 Å (4 O), Zn at 2.17 Å (4 O); H at 0.974 Å", "from_the_defect_Å": 0.97, "in_the_perfect_film": "Zn at 1.94 Å (4 O), Zn at 1.94 Å (4 O), Zn at 1.94 Å (4 O), Zn at 2.27 Å (5 O)", "moved_from_there_Å": 0.67, "in_the_perfect_film_in_r²SCAN": {"C_Q_MHz": 2.36, "η": 0.95}, "C_Q_MHz": {"r²SCAN": -5.51, "LAK": -5.83, "HSE06": -5.58}, "η": {"r²SCAN": 0.24, "LAK": 0.22, "HSE06": 0.24}}, {"nucleus": "⁷¹Ga of atom 12", "is": "the nearest metal to an H on metal", "neighbours": "O at 1.83, 1.83 and 1.85 Å; H at 1.69 Å; nearest metal Zn at 2.91 Å", "from_the_defect_Å": 1.69, "in_the_perfect_film": "O at 1.82, 1.84, 1.84 and 1.86 Å; nearest metal Zn at 2.93 Å", "moved_from_there_Å": 0.06, "in_the_perfect_film_in_r²SCAN": {"C_Q_MHz": 6.4, "η": 0.6}, "C_Q_MHz": {"r²SCAN": 11.9, "LAK": 11.7, "HSE06": 12.5}, "η": {"r²SCAN": 0.41, "LAK": 0.41, "HSE06": 0.4}}], "other_atoms_within_4_Å": {"columns": "the atom (and its neighbours), its distance from the defect in Å, C_Q in MHz in the perfect film in r²SCAN, the same here in r²SCAN, LAK and HSE06, and η here in r²SCAN", "rows": ["Zn 68 (3 O and 1 H, was 4 O) 1.75 19.5 -15.7 -15.9 -16.3 0.36", "O 134 (InZn2) 2.06 3.56 -3.43 -3.15 -3.60 0.66", "Zn 42 (4 O) 2.27 21.3 23.9 24.4 -25.3 0.99", "Zn 46 (4 O) 2.49 17.5 -12.2 -12.5 -12.7 0.93", "Zn 58 (4 O) 2.55 -21.8 -17.5 -17.7 -18.3 0.91", "O 86 (Ga2Zn) 2.77 4.86 5.01 4.61 5.25 0.05", "Zn 27 (4 O) 2.87 -19.8 36.2 36.7 37.1 0.93", "O 116 (InGaZn2) 2.88 1.51 2.00 1.91 2.09 0.65", "O 77 (InGaZn2) 3.00 3.61 3.95 3.79 4.03 0.32", "O 92 (Zn4) 3.06 3.31 -2.57 -2.45 -2.64 0.49", "O 112 (GaZn3) 3.08 -2.65 -2.92 -2.78 -3.06 0.67", "O 141 (Zn4) 3.15 1.98 1.60 1.54 1.64 0.14", "O 72 (InZn3) 3.16 -2.97 -2.92 -2.84 -2.95 0.75", "O 106 (Zn4) 3.17 -2.00 -2.07 -1.99 -2.11 0.83", "In 7 (5 O) 3.19 244 -243 -242 -260 0.83", "Zn 63 (4 O) 3.21 -15.2 14.0 14.6 -14.4 0.98", "O 73 (InGaZn2) 3.23 -2.87 -2.95 -2.78 -3.04 0.52", "Zn 49 (4 O) 3.27 25.2 26.1 26.6 26.7 0.79", "Ga 18 (4 O) 3.27 -9.1 -8.5 -8.6 -8.9 0.72", "O 79 (Zn4) 3.28 -1.38 1.42 1.31 1.49 0.66", "O 89 (GaZn3) 3.41 2.44 3.52 3.35 3.58 0.87", "Zn 48 (4 O) 3.43 -18.6 -16.8 -17.2 -17.5 0.86", "O 111 (Zn4) 3.64 2.68 2.36 2.15 2.47 0.77", "Zn 66 (4 O) 3.68 14.4 13.5 13.8 13.8 0.84", "O 138 (GaZn3) 3.68 1.89 1.98 1.93 2.05 0.74", "Zn 45 (4 O) 3.69 20.8 17.7 17.9 18.0 0.92", "O 117 (InGaZn) 3.73 5.18 5.09 4.69 5.32 0.39", "O 98 (InZn3) 3.76 1.48 1.67 1.56 1.75 0.39", "O 150 (Zn4) 3.77 4.09 4.44 4.26 4.53 0.54", "O 144 (InZn3) 3.92 -3.29 -2.96 -2.84 -3.11 0.33"]}, "run_times": ["r²SCAN ground state, with core levels and field gradients, in VASP, 2 runs (156 to 157 atoms): 456 to 727 s each on 16 vCPUs (AMD EPYC, Intel Xeon).", "LAK ground state, with core levels and field gradients, in VASP (157 atoms): 772 s on 16 vCPUs (Intel Xeon).", "HSE06 ground state, with core levels and field gradients, in VASP (157 atoms): 2,465 s on 16 vCPUs (AMD EPYC)."]}